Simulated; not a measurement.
{"formula": "AgBSe2", "space_group": "C2/m", "property": "orbital make-up of the electronic states", "method": {"name": "r²SCAN+rVV10, with Löwdin's projections of the states", "program": "our DFT code", "known_error": "In our tests on 61 crystals, our DFT code and VASP agreed within 0.05 eV on a centre and 1 point on a share nine times in ten, but another choice of orbitals often changes a share by 10 to 60% of itself, and typically moves a centre by 0.1 eV, or by 0.3 for an early metal's d and 0.7 for a metal's p."}, "notes": ["Our DFT code projects the states on free atoms' orbitals, made orthogonal by Löwdin's method, and our own script averages over energy, so counts and shares are approximate.", "A shell's centre is the mean energy of the middle 80% of its filled states, over all its element's atoms, and its marks are the means around their 10% and 90% points. Its count includes its share of the bonds, so a formally empty shell has one too.", "Energies are from the valence-band top, and states are counted down to −12 eV, or −17 for B 2p and Se 4p. A shell may have gaps between its marks, so its centre is a mean and needn't be a level. Weight in a distant band can pull a mark far out, and the centre too.", "The shares of the highest filled and the lowest empty state are means over any states that are degenerate with them. Those within 0.3 eV can differ, since a flatter band nearby can outweigh that state.", "These states are calculated without spin–orbit coupling, which would split Se 4p.", "The remaining notes are on the crystal's structure and ground state.", "r²SCAN+rVV10 puts Cu's and Ag's filled d levels too high, so such a compound's gap is typically 0.6 to 1.1 eV too narrow, and can close."], "caution": "Some of these results are doubtful; see the notes after them.", "structure": {"cell": {"a": 11.867, "b": 8.044, "c": 4.133, "beta": 102.74}, "sites": [["Ag", "4e", 0.25, 0.25, 0], ["B", "4i", 0.0965, 0, 0.4394], ["Se", "4h", 0, 0.1937, 0.5], ["Se", "4i", 0.2532, 0, 0.3834]], "relaxed_in": "r²SCAN+rVV10", "starting_structure": "a calculated one from the Alexandria database"}, "values": {"filled_shells": {"Ag 4d": {"electrons_per_atom": 9.9, "centre_eV": -3.53, "lower_mark_eV": -4.7, "upper_mark_eV": -2.4}, "B 2p": {"electrons_per_atom": 2.2, "centre_eV": null, "lower_mark_eV": null, "upper_mark_eV": -2.3}, "Se 4p": {"electrons_per_atom": 4.4, "centre_eV": -3.45, "lower_mark_eV": -6.6, "upper_mark_eV": -1.1}}, "shares_within_0.3_eV_of_the_valence_band_top_percent": {"Se 4p": 62, "Ag 4d": 25, "B 2p": 1, "the rest": 12}, "shares_within_0.3_eV_of_the_conduction_band_bottom_percent": {"B 2p": 48, "Se 4p": 8, "Ag 4d": 2, "the rest": 43}, "shares_of_the_highest_filled_state_percent": {"Se 4p": 63, "Ag 4d": 27, "B 2p": 1, "the rest": 10}, "shares_of_the_lowest_empty_state_percent": {"B 2p": 44, "Se 4p": 3, "Ag 4d": 2, "the rest": 51}}, "ground_state": {"method": "r²SCAN+rVV10", "program": "our DFT code", "energy_above_hull_meV_per_atom": 124, "magnetic_order": "none"}, "notes_on_the_results": {"notes": ["Part of B 2p lies far down, among the s bands, which pull its lower mark down to −13.9 eV, and can pull its centre too, which comes out at −6.31 eV, so neither is given as a value.", "The rest of the states lies in shells that aren't named, such as most elements' outer s, or in no orbital, as between the atoms. At the conduction-band bottom it is so large that the named shells are a poor description. Most metals' empty p shells aren't projected on, so their neighbours' counts and shares take in part of that weight.", "The remaining notes are on the crystal's structure and ground state.", "The crystal's relaxation began in space group P1 with 8 atoms in the primitive cell, and ended within 0.03 Å of the higher symmetry of space group C2/m.", "Another structure of this formula, one built by analogy with a form of CuBSe₂, in space group I-42d, lies 78 meV per atom below the crystal."]}, "run_times": {"this_property": ["Our DFT code, r²SCAN+rVV10 single point with density of states (8 atoms, 96 k-points, 1,134-point k-mesh for the density of states): 61 s on 16 vCPUs (AMD EPYC)."]}}